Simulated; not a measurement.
{"material": "amorphous AlSmO₃ on 4H-SiC", "family": "amorphous insulators on GaN and silicon carbide", "design": {"channel": "4H-SiC", "host": "Al", "guest": "Sm", "share": 0.5, "nitrogen": 0}, "what": "one periodic stack of amorphous AlSmO₃ and 4H-SiC(0001), with two interfaces", "formula": "Al20Sm20C120H24O72Si120", "method": "Quenched from the melt with the learned potential PET-MAD, and partly relaxed in r²SCAN (our DFT code) with the channel's inner planes held. The barriers use this stack's line-up, HSE06 edges for the channel, and dielectric-dependent PBE0 edges for the vibrating glass. The channel is two mirrored halves, whose backs are capped with hydrogen and face each other across a gap.", "check_against_measurements": {"summary": "Barriers for holes were compared with 18 photoemission values from three groups, mostly of simple oxides on GaN. A change of insulator within one group's values was 0.63 eV off, against 1.03 eV for predicting no change, but among the metal oxides alone it was hardly better than predicting no change. Barriers for electrons failed the same check (1.6 eV off, no better than no change), and oxynitrides, the interface's own dipole and the other properties are unchecked.", "properties": {"barrier for holes": {"bar": "missed, with an error in a change of 0.63 eV, where 0.5 was allowed and predicting no change gives 1.03", "least_change_taken_as_resolved": "0.65 eV"}}, "failed": {"barrier for electrons": "an error in a change of 1.63 eV, against a bar of 0.50 and 1.60 for predicting no change"}}, "known_limit": "Against 12 measured cases on GaN and SiC, ten of this method's conduction edges were within about 0.8 eV, as often high as low. MgO's was about 3 eV too low, and that of an oxide of Al and Ti 1.5 eV too high. So a change in the barrier for electrons between insulators was no better than predicting none. Where our DFT code holds a lanthanide's 4f shell in the core, it uses pslibrary's PAW files with an added f projector. That projector was set by agreement with VASP, so a repeat in VASP isn't wholly independent.", "caveats": ["The learned potential treated Sm as Y. DFT has Sm with its 4f shell in the core, so the edges leave out any 4f levels.", "By our own rule, a cell is partly crystallised if its cations' strongest Bragg peak is over half a perfect crystal's. Glassy ones have 0.15 to 0.4 of it, and some lie between.", "The hybrid's gaps of these glasses can miss those of real films by about 2 eV either way. Silica's is 9.9 eV against a measured 8.9 (Afanas'ev and Stesmans, 2000), and MgO's barriers on GaN are 2.3 eV for holes and 0.1 for electrons, against a measured 1.2 and 2.8 (Supardan and colleagues, 2019)."], "against_photoemission": "This very pair wasn't compared. In the check's Al₂O₃ on 4H-SiC, the insulator's conduction edge over the channel's valence edge is 0.82 eV below one group's measured value, and the barrier for holes is 0.71 eV above one group's measured value. In the check's Al₂Hf₂O₇ on 4H-SiC, the insulator's conduction edge over the channel's valence edge is 0.24 eV below one group's measured value, and the barrier for holes is 1.01 eV above one group's measured value. This design may miss by another amount.", "quench_ps": 13.8, "partly_crystallised": false, "strongest_bragg_peak_of_the_cations": 0.224, "barriers_ev": {"electrons": 0.429, "holes": 2.662}, "r2scan_gap_at_one_k_point_ev": 2.589, "largest_force_left_ev_angstrom": 0.069, "structure_from_learned_potential": {"lattice_angstrom": [[9.228, 5.328, 0.0], [-9.228, 5.328, 0.0], [0.0, 0.0, 44.426]], "sites_fractional": [["Si", 0.9974, 0.4984, 0.6182], ["Si", 0.1625, 0.8315, 0.6162], ["Si", 0.9996, 0.9979, 0.6179], ["Si", 0.1614, 0.3327, 0.6175], ["Si", 0.3272, 0.6666, 0.6171], ["Si", 0.3293, 0.1642, 0.617], ["Si", 0.4976, 0.501, 0.6166], ["Si", 0.6613, 0.8357, 0.6165], ["Si", 0.491, 0.995, 0.6164], ["Si", 0.6629, 0.3325, 0.619], ["Si", 0.8289, 0.6636, 0.6165], ["Si", 0.824, 0.1607, 0.6184], ["C", 0.1616, 0.6654, 0.6025], ["C", 0.328, 0.9983, 0.6024], ["C", 0.1637, 0.1665, 0.6033], ["C", 0.3289, 0.4995, 0.6033], ["C", 0.4945, 0.8312, 0.6021], ["C", 0.4965, 0.332, 0.6036], ["C", 0.664, 0.6683, 0.6029], ["C", 0.8326, 0.9992, 0.6035], ["C", 0.6604, 0.1639, 0.6038], ["C", 0.8304, 0.4972, 0.6034], ["C", 0.9969, 0.8318, 0.603], ["C", 0.9931, 0.3294, 0.604], ["Si", 0.1656, 0.6664, 0.5602], ["Si", 0.3325, 0.9998, 0.5599], ["Si", 0.1661, 0.1668, 0.5605], ["Si", 0.3325, 0.5, 0.5605], ["Si", 0.4989, 0.8327, 0.56], ["Si", 0.4995, 0.3329, 0.5606], ["Si", 0.6662, 0.6671, 0.5603], ["Si", 0.8337, 0.0001, 0.5606], ["Si", 0.6658, 0.1665, 0.5608], ["Si", 0.8329, 0.4991, 0.5607], ["Si", 0.9995, 0.8331, 0.5602], ["Si", 0.9984, 0.3324, 0.5608], ["C", 0.1667, 0.5, 0.5461], ["C", 0.3333, 0.8333, 0.5461], ["C", 0.1667, 1.0, 0.5461], ["C", 0.3333, 0.3333, 0.5461], ["C", 0.5, 0.6667, 0.5461], ["C", 0.5, 0.1667, 0.5461], ["C", 0.6667, 0.5, 0.5461], ["C", 0.8333, 0.8333, 0.5461], ["C", 0.6667, 1.0, 0.5461], ["C", 0.8333, 0.3333, 0.5461], ["C", 0.0, 0.6667, 0.5461], ["C", 0.0, 0.1667, 0.5461], ["Si", 0.1667, 0.5, 0.5035], ["Si", 0.3333, 0.8333, 0.5035], ["Si", 0.1667, 1.0, 0.5035], ["Si", 0.3333, 0.3333, 0.5035], ["Si", 0.5, 0.6667, 0.5035], ["Si", 0.5, 0.1667, 0.5035], ["Si", 0.6667, 0.5, 0.5035], ["Si", 0.8333, 0.8333, 0.5035], ["Si", 0.6667, 1.0, 0.5035], ["Si", 0.8333, 0.3333, 0.5035], ["Si", 0.0, 0.6667, 0.5035], ["Si", 0.0, 0.1667, 0.5035], ["C", 0.1667, 0.6667, 0.4893], ["C", 0.3333, 0.0, 0.4893], ["C", 0.1667, 0.1667, 0.4893], ["C", 0.3333, 0.5, 0.4893], ["C", 0.5, 0.8333, 0.4893], ["C", 0.5, 0.3333, 0.4893], ["C", 0.6667, 0.6667, 0.4893], ["C", 0.8333, 0.0, 0.4893], ["C", 0.6667, 0.1667, 0.4893], ["C", 0.8333, 0.5, 0.4893], ["C", 0.0, 0.8333, 0.4893], ["C", 0.0, 0.3333, 0.4893], ["Si", 0.1667, 0.6667, 0.4468], ["Si", 0.3333, 0.0, 0.4468], ["Si", 0.1667, 0.1667, 0.4468], ["Si", 0.3333, 0.5, 0.4468], ["Si", 0.5, 0.8333, 0.4468], ["Si", 0.5, 0.3333, 0.4468], ["Si", 0.6667, 0.6667, 0.4468], ["Si", 0.8333, 0.0, 0.4468], ["Si", 0.6667, 0.1667, 0.4468], ["Si", 0.8333, 0.5, 0.4468], ["Si", 0.0, 0.8333, 0.4468], ["Si", 0.0, 0.3333, 0.4468], ["C", 1.0, 0.5, 0.4328], ["C", 0.1667, 0.8333, 0.4328], ["C", 0.0, 0.0, 0.4328], ["C", 0.1667, 0.3333, 0.4328], ["C", 0.3333, 0.6667, 0.4328], ["C", 0.3333, 0.1667, 0.4328], ["C", 0.5, 0.5, 0.4328], ["C", 0.6667, 0.8333, 0.4328], ["C", 0.5, 1.0, 0.4328], ["C", 0.6667, 0.3333, 0.4328], ["C", 0.8333, 0.6667, 0.4328], ["C", 0.8333, 0.1667, 0.4328], ["Si", 1.0, 0.5, 0.3901], ["Si", 0.1667, 0.8333, 0.3901], ["Si", 0.0, 0.0, 0.3901], ["Si", 0.1667, 0.3333, 0.3901], ["Si", 0.3333, 0.6667, 0.3901], ["Si", 0.3333, 0.1667, 0.3901], ["Si", 0.5, 0.5, 0.3901], ["Si", 0.6667, 0.8333, 0.3901], ["Si", 0.5, 1.0, 0.3901], ["Si", 0.6667, 0.3333, 0.3901], ["Si", 0.8333, 0.6667, 0.3901], ["Si", 0.8333, 0.1667, 0.3901], ["C", 0.1667, 0.6667, 0.376], ["C", 0.3333, 0.0, 0.376], ["C", 0.1667, 0.1667, 0.376], ["C", 0.3333, 0.5, 0.376], ["C", 0.5, 0.8333, 0.376], ["C", 0.5, 0.3333, 0.376], ["C", 0.6667, 0.6667, 0.376], ["C", 0.8333, 0.0, 0.376], ["C", 0.6667, 0.1667, 0.376], ["C", 0.8333, 0.5, 0.376], ["C", 0.0, 0.8333, 0.376], ["C", 0.0, 0.3333, 0.376], ["H", 0.1667, 0.6667, 0.3519], ["H", 0.3333, 0.0, 0.3519], ["H", 0.1667, 0.1667, 0.3519], ["H", 0.3333, 0.5, 0.3519], ["H", 0.5, 0.8333, 0.3519], ["H", 0.5, 0.3333, 0.3519], ["H", 0.6667, 0.6667, 0.3519], ["H", 0.8333, 0.0, 0.3519], ["H", 0.6667, 0.1667, 0.3519], ["H", 0.8333, 0.5, 0.3519], ["H", 0.0, 0.8333, 0.3519], ["H", 0.0, 0.3333, 0.3519], ["Si", 0.007, 0.5093, 0.9993], ["Si", 0.1703, 0.8413, 0.9998], ["Si", 0.9994, 0.002, 0.0005], ["Si", 0.1777, 0.3406, 0.9995], ["Si", 0.3379, 0.6759, 0.9987], ["Si", 0.3371, 0.1691, 0.9994], ["Si", 0.5104, 0.5144, 0.9993], ["Si", 0.6694, 0.8432, 0.001], ["Si", 0.5089, 0.0061, 0.9994], ["Si", 0.6748, 0.3406, 0.0012], ["Si", 0.84, 0.6753, 0.001], ["Si", 0.8435, 0.176, 0.9977], ["C", 0.1708, 0.6749, 0.0137], ["C", 0.3393, 0.0052, 0.0134], ["C", 0.1705, 0.1691, 0.0136], ["C", 0.3415, 0.5089, 0.0132], ["C", 0.5027, 0.8391, 0.0147], ["C", 0.5031, 0.3401, 0.0124], ["C", 0.6731, 0.6752, 0.0147], ["C", 0.8372, 0.0085, 0.0142], ["C", 0.6749, 0.173, 0.0136], ["C", 0.8395, 0.5078, 0.0144], ["C", 0.0049, 0.839, 0.0148], ["C", 0.0083, 0.3412, 0.013], ["Si", 0.1673, 0.6681, 0.0563], ["Si", 0.3342, 0.0005, 0.0564], ["Si", 0.1673, 0.1669, 0.0564], ["Si", 0.3349, 0.5018, 0.0562], ["Si", 0.5001, 0.8342, 0.0567], ["Si", 0.4999, 0.3345, 0.0562], ["Si", 0.6673, 0.6678, 0.0569], ["Si", 0.8339, 0.002, 0.0566], ["Si", 0.6686, 0.1673, 0.0563], ["Si", 0.8347, 0.5014, 0.0568], ["Si", 0.0008, 0.834, 0.057], ["Si", 0.0012, 0.3344, 0.056], ["C", 0.1667, 0.5, 0.0707], ["C", 0.3333, 0.8333, 0.0707], ["C", 0.1667, 1.0, 0.0707], ["C", 0.3333, 0.3333, 0.0707], ["C", 0.5, 0.6667, 0.0707], ["C", 0.5, 0.1667, 0.0707], ["C", 0.6667, 0.5, 0.0707], ["C", 0.8333, 0.8333, 0.0707], ["C", 0.6667, 1.0, 0.0707], ["C", 0.8333, 0.3333, 0.0707], ["C", 0.0, 0.6667, 0.0707], ["C", 0.0, 0.1667, 0.0707], ["Si", 0.1667, 0.5, 0.1133], ["Si", 0.3333, 0.8333, 0.1133], ["Si", 0.1667, 1.0, 0.1133], ["Si", 0.3333, 0.3333, 0.1133], ["Si", 0.5, 0.6667, 0.1133], ["Si", 0.5, 0.1667, 0.1133], ["Si", 0.6667, 0.5, 0.1133], ["Si", 0.8333, 0.8333, 0.1133], ["Si", 0.6667, 1.0, 0.1133], ["Si", 0.8333, 0.3333, 0.1133], ["Si", 0.0, 0.6667, 0.1133], ["Si", 0.0, 0.1667, 0.1133], ["C", 0.1667, 0.6667, 0.1275], ["C", 0.3333, 0.0, 0.1275], ["C", 0.1667, 0.1667, 0.1275], ["C", 0.3333, 0.5, 0.1275], ["C", 0.5, 0.8333, 0.1275], ["C", 0.5, 0.3333, 0.1275], ["C", 0.6667, 0.6667, 0.1275], ["C", 0.8333, 0.0, 0.1275], ["C", 0.6667, 0.1667, 0.1275], ["C", 0.8333, 0.5, 0.1275], ["C", 0.0, 0.8333, 0.1275], ["C", 0.0, 0.3333, 0.1275], ["Si", 0.1667, 0.6667, 0.17], ["Si", 0.3333, 0.0, 0.17], ["Si", 0.1667, 0.1667, 0.17], ["Si", 0.3333, 0.5, 0.17], ["Si", 0.5, 0.8333, 0.17], ["Si", 0.5, 0.3333, 0.17], ["Si", 0.6667, 0.6667, 0.17], ["Si", 0.8333, 0.0, 0.17], ["Si", 0.6667, 0.1667, 0.17], ["Si", 0.8333, 0.5, 0.17], ["Si", 0.0, 0.8333, 0.17], ["Si", 0.0, 0.3333, 0.17], ["C", 1.0, 0.5, 0.1841], ["C", 0.1667, 0.8333, 0.1841], ["C", 0.0, 0.0, 0.1841], ["C", 0.1667, 0.3333, 0.1841], ["C", 0.3333, 0.6667, 0.1841], ["C", 0.3333, 0.1667, 0.1841], ["C", 0.5, 0.5, 0.1841], ["C", 0.6667, 0.8333, 0.1841], ["C", 0.5, 1.0, 0.1841], ["C", 0.6667, 0.3333, 0.1841], ["C", 0.8333, 0.6667, 0.1841], ["C", 0.8333, 0.1667, 0.1841], ["Si", 1.0, 0.5, 0.2267], ["Si", 0.1667, 0.8333, 0.2267], ["Si", 0.0, 0.0, 0.2267], ["Si", 0.1667, 0.3333, 0.2267], ["Si", 0.3333, 0.6667, 0.2267], ["Si", 0.3333, 0.1667, 0.2267], ["Si", 0.5, 0.5, 0.2267], ["Si", 0.6667, 0.8333, 0.2267], ["Si", 0.5, 1.0, 0.2267], ["Si", 0.6667, 0.3333, 0.2267], ["Si", 0.8333, 0.6667, 0.2267], ["Si", 0.8333, 0.1667, 0.2267], ["C", 0.1667, 0.6667, 0.2409], ["C", 0.3333, 0.0, 0.2409], ["C", 0.1667, 0.1667, 0.2409], ["C", 0.3333, 0.5, 0.2409], ["C", 0.5, 0.8333, 0.2409], ["C", 0.5, 0.3333, 0.2409], ["C", 0.6667, 0.6667, 0.2409], ["C", 0.8333, 0.0, 0.2409], ["C", 0.6667, 0.1667, 0.2409], ["C", 0.8333, 0.5, 0.2409], ["C", 0.0, 0.8333, 0.2409], ["C", 0.0, 0.3333, 0.2409], ["H", 0.1667, 0.6667, 0.265], ["H", 0.3333, 0.0, 0.265], ["H", 0.1667, 0.1667, 0.265], ["H", 0.3333, 0.5, 0.265], ["H", 0.5, 0.8333, 0.265], ["H", 0.5, 0.3333, 0.265], ["H", 0.6667, 0.6667, 0.265], ["H", 0.8333, 0.0, 0.265], ["H", 0.6667, 0.1667, 0.265], ["H", 0.8333, 0.5, 0.265], ["H", 0.0, 0.8333, 0.265], ["H", 0.0, 0.3333, 0.265], ["O", 0.1637, 0.1277, 0.7041], ["O", 0.8046, 0.798, 0.9145], ["Al", 0.3208, 0.6007, 0.8595], ["Al", 0.6093, 0.0296, 0.7331], ["O", 0.9789, 0.6837, 0.8281], ["Al", 0.018, 0.3528, 0.871], ["O", 0.1967, 0.3345, 0.9633], ["Sm", 0.4125, 0.1365, 0.8033], ["O", 0.5723, 0.3337, 0.7847], ["O", 0.7565, 0.1682, 0.7547], ["O", 0.2307, 0.9173, 0.7063], ["Sm", 0.5231, 0.4616, 0.7538], ["O", 0.4047, 0.5603, 0.7833], ["O", 0.9803, 0.0617, 0.7524], ["O", 0.6871, 0.892, 0.7807], ["O", 0.0064, 0.5199, 0.9627], ["O", 0.1588, 0.3392, 0.6547], ["O", 0.6621, 0.3355, 0.6552], ["O", 0.5174, 0.009, 0.9633], ["Al", 0.6312, 0.3069, 0.8793], ["O", 0.8759, 0.775, 0.7077], ["O", 0.015, 0.7239, 0.9108], ["O", 0.3209, 0.2434, 0.8325], ["O", 0.3931, 0.7439, 0.8317], ["O", 0.117, 0.0158, 0.9175], ["Al", 0.313, 0.817, 0.6789], ["O", 0.6156, 0.2011, 0.9134], ["Al", 0.1649, 0.1412, 0.7445], ["Al", 0.9789, 0.8404, 0.9356], ["Sm", 0.0534, 0.1871, 0.9333], ["O", 0.1419, 0.5146, 0.7691], ["O", 0.8361, 0.3244, 0.8073], ["O", 0.8262, 0.6618, 0.653], ["Al", 0.626, 0.9921, 0.6768], ["O", 0.7167, 0.6402, 0.782], ["O", 0.6488, 0.4456, 0.8488], ["O", 0.4539, 0.2974, 0.8887], ["Al", 0.1764, 0.0043, 0.6767], ["Sm", 0.1763, 0.6606, 0.8088], ["O", 0.6658, 0.8404, 0.9645], ["O", 0.5814, 0.6662, 0.7284], ["Sm", 0.9275, 0.3813, 0.7412], ["Sm", 0.5228, 0.3502, 0.9351], ["O", 0.1393, 0.4945, 0.8472], ["Al", 0.0864, 0.8638, 0.8119], ["Al", 0.6942, 0.7139, 0.9473], ["O", 0.6536, 0.8493, 0.6535], ["O", 0.5623, 0.1609, 0.8476], ["Al", 0.258, 0.0084, 0.9361], ["Sm", 0.8422, 0.659, 0.8768], ["Al", 0.1292, 0.175, 0.833], ["Sm", 0.6674, 0.6911, 0.6821], ["Sm", 0.4116, 0.9159, 0.8653], ["Sm", 0.1857, 0.6735, 0.9289], ["Sm", 0.952, 0.1245, 0.69], ["Sm", 0.7943, 0.9592, 0.8748], ["Al", 0.226, 0.4112, 0.78], ["O", 0.8627, 0.1885, 0.9602], ["Sm", 0.8612, 0.1104, 0.7895], ["O", 0.6197, 0.1396, 0.7017], ["Al", 0.5426, 0.0197, 0.925], ["O", 0.1682, 0.8411, 0.6545], ["O", 0.4736, 0.9728, 0.6531], ["O", 0.2693, 0.0775, 0.7626], ["O", 0.7524, 0.0538, 0.8352], ["O", 0.5437, 0.5401, 0.9609], ["O", 0.7283, 0.4677, 0.9056], ["O", 0.161, 0.8546, 0.9617], ["O", 0.3308, 0.6817, 0.9628], ["O", 0.8186, 0.4555, 0.7127], ["O", 0.3136, 0.7002, 0.8891], ["Al", 0.6553, 0.317, 0.6943], ["O", 0.7356, 0.9779, 0.71], ["O", 0.344, 0.1611, 0.9611], ["O", 0.8415, 0.6972, 0.9635], ["O", 0.5311, 0.3651, 0.7102], ["O", 0.8006, 0.1339, 0.6553], ["O", 0.4338, 0.5318, 0.8551], ["O", 0.3164, 0.1503, 0.6543], ["O", 0.3546, 0.951, 0.9136], ["O", 0.0255, 0.3418, 0.7049], ["O", 0.1768, 0.6534, 0.7026], ["O", 0.2626, 0.9139, 0.8275], ["Sm", 0.5884, 0.7214, 0.8129], ["O", 0.0403, 0.9945, 0.8205], ["Al", 0.159, 0.4948, 0.6795], ["Sm", 0.3746, 0.6728, 0.7334], ["O", 0.4705, 0.8562, 0.7015], ["O", 0.8321, 0.318, 0.8704], ["O", 0.4339, 0.9373, 0.7549], ["O", 0.0333, 0.1907, 0.8662], ["O", 0.2719, 0.327, 0.7515], ["Sm", 0.3473, 0.3421, 0.6846], ["Al", 0.4542, 0.3835, 0.8553], ["Al", 0.2617, 0.9211, 0.7467], ["O", 0.3085, 0.6694, 0.6538], ["O", 0.1037, 0.2735, 0.804], ["O", 0.0493, 0.3853, 0.91], ["O", 0.6841, 0.3499, 0.9649], ["O", 0.6071, 0.9541, 0.8959], ["O", 0.9873, 0.9888, 0.9639], ["Al", 0.7443, 0.2119, 0.8379], ["O", 0.1259, 0.8001, 0.7753], ["Sm", 0.7972, 0.8276, 0.7477], ["O", 0.0143, 0.5057, 0.655], ["Sm", 0.7695, 0.4944, 0.8065], ["Sm", 0.9723, 0.6559, 0.6881], ["Sm", 0.844, 0.3629, 0.9307], ["O", 0.7435, 0.7711, 0.8514], ["O", 0.5041, 0.5079, 0.6532], ["O", 0.3143, 0.5105, 0.7006], ["O", 0.0179, 0.9986, 0.6553]]}, "structure_after_r2scan": {"lattice_angstrom": [[9.228, 5.328, 0.0], [-9.228, 5.328, 0.0], [0.0, 0.0, 44.426]], "sites_fractional": [["Si", 0.9977, 0.4968, 0.6175], ["Si", 0.1626, 0.8293, 0.615], ["Si", 0.0004, 0.9962, 0.6167], ["Si", 0.1621, 0.3324, 0.6164], ["Si", 0.3277, 0.6654, 0.6162], ["Si", 0.3295, 0.1621, 0.6162], ["Si", 0.4966, 0.4981, 0.6158], ["Si", 0.6612, 0.8351, 0.6158], ["Si", 0.4907, 0.9938, 0.6159], ["Si", 0.6632, 0.3312, 0.6182], ["Si", 0.8276, 0.6623, 0.6161], ["Si", 0.824, 0.1599, 0.618], ["C", 0.1619, 0.6637, 0.6019], ["C", 0.3281, 0.9967, 0.6018], ["C", 0.1643, 0.1658, 0.6028], ["C", 0.3294, 0.499, 0.6026], ["C", 0.4946, 0.8307, 0.6017], ["C", 0.4967, 0.3301, 0.603], ["C", 0.6629, 0.6672, 0.6026], ["C", 0.8331, 0.9984, 0.6032], ["C", 0.6603, 0.1627, 0.6034], ["C", 0.8305, 0.4965, 0.6032], ["C", 0.9964, 0.8295, 0.6023], ["C", 0.9928, 0.328, 0.6035], ["Si", 0.1655, 0.666, 0.5599], ["Si", 0.3327, 0.9995, 0.5597], ["Si", 0.1663, 0.1668, 0.5603], ["Si", 0.3326, 0.5, 0.5602], ["Si", 0.4989, 0.8325, 0.5598], ["Si", 0.4994, 0.3324, 0.5604], ["Si", 0.666, 0.667, 0.5601], ["Si", 0.8338, 0.0, 0.5605], ["Si", 0.6657, 0.1662, 0.5607], ["Si", 0.8331, 0.499, 0.5606], ["Si", 0.9993, 0.8325, 0.56], ["Si", 0.9981, 0.332, 0.5607], ["C", 0.1667, 0.5, 0.5461], ["C", 0.3333, 0.8333, 0.5461], ["C", 0.1667, 1.0, 0.5461], ["C", 0.3333, 0.3333, 0.5461], ["C", 0.5, 0.6667, 0.5461], ["C", 0.5, 0.1667, 0.5461], ["C", 0.6667, 0.5, 0.5461], ["C", 0.8333, 0.8333, 0.5461], ["C", 0.6667, 1.0, 0.5461], ["C", 0.8333, 0.3333, 0.5461], ["C", 0.0, 0.6667, 0.5461], ["C", 0.0, 0.1667, 0.5461], ["Si", 0.1667, 0.5, 0.5035], ["Si", 0.3333, 0.8333, 0.5035], ["Si", 0.1667, 1.0, 0.5035], ["Si", 0.3333, 0.3333, 0.5035], ["Si", 0.5, 0.6667, 0.5035], ["Si", 0.5, 0.1667, 0.5035], ["Si", 0.6667, 0.5, 0.5035], ["Si", 0.8333, 0.8333, 0.5035], ["Si", 0.6667, 1.0, 0.5035], ["Si", 0.8333, 0.3333, 0.5035], ["Si", 0.0, 0.6667, 0.5035], ["Si", 0.0, 0.1667, 0.5035], ["C", 0.1667, 0.6667, 0.4893], ["C", 0.3333, 0.0, 0.4893], ["C", 0.1667, 0.1667, 0.4893], ["C", 0.3333, 0.5, 0.4893], ["C", 0.5, 0.8333, 0.4893], ["C", 0.5, 0.3333, 0.4893], ["C", 0.6667, 0.6667, 0.4893], ["C", 0.8333, 0.0, 0.4893], ["C", 0.6667, 0.1667, 0.4893], ["C", 0.8333, 0.5, 0.4893], ["C", 0.0, 0.8333, 0.4893], ["C", 0.0, 0.3333, 0.4893], ["Si", 0.1667, 0.6667, 0.4468], ["Si", 0.3333, 0.0, 0.4468], ["Si", 0.1667, 0.1667, 0.4468], ["Si", 0.3333, 0.5, 0.4468], ["Si", 0.5, 0.8333, 0.4468], ["Si", 0.5, 0.3333, 0.4468], ["Si", 0.6667, 0.6667, 0.4468], ["Si", 0.8333, 0.0, 0.4468], ["Si", 0.6667, 0.1667, 0.4468], ["Si", 0.8333, 0.5, 0.4468], ["Si", 0.0, 0.8333, 0.4468], ["Si", 0.0, 0.3333, 0.4468], ["C", 1.0, 0.5, 0.4328], ["C", 0.1667, 0.8333, 0.4328], ["C", 0.0, 0.0, 0.4328], ["C", 0.1667, 0.3333, 0.4328], ["C", 0.3333, 0.6667, 0.4328], ["C", 0.3333, 0.1667, 0.4328], ["C", 0.5, 0.5, 0.4328], ["C", 0.6667, 0.8333, 0.4328], ["C", 0.5, 1.0, 0.4328], ["C", 0.6667, 0.3333, 0.4328], ["C", 0.8333, 0.6667, 0.4328], ["C", 0.8333, 0.1667, 0.4328], ["Si", 1.0, 0.5, 0.3901], ["Si", 0.1667, 0.8333, 0.3901], ["Si", 0.0, 0.0, 0.3901], ["Si", 0.1667, 0.3333, 0.3901], ["Si", 0.3333, 0.6667, 0.3901], ["Si", 0.3333, 0.1667, 0.3901], ["Si", 0.5, 0.5, 0.3901], ["Si", 0.6667, 0.8333, 0.3901], ["Si", 0.5, 1.0, 0.3901], ["Si", 0.6667, 0.3333, 0.3901], ["Si", 0.8333, 0.6667, 0.3901], ["Si", 0.8333, 0.1667, 0.3901], ["C", 0.1667, 0.6667, 0.376], ["C", 0.3333, 0.0, 0.376], ["C", 0.1667, 0.1667, 0.376], ["C", 0.3333, 0.5, 0.376], ["C", 0.5, 0.8333, 0.376], ["C", 0.5, 0.3333, 0.376], ["C", 0.6667, 0.6667, 0.376], ["C", 0.8333, 0.0, 0.376], ["C", 0.6667, 0.1667, 0.376], ["C", 0.8333, 0.5, 0.376], ["C", 0.0, 0.8333, 0.376], ["C", 0.0, 0.3333, 0.376], ["H", 0.1667, 0.6667, 0.3519], ["H", 0.3333, 0.0, 0.3519], ["H", 0.1667, 0.1667, 0.3519], ["H", 0.3333, 0.5, 0.3519], ["H", 0.5, 0.8333, 0.3519], ["H", 0.5, 0.3333, 0.3519], ["H", 0.6667, 0.6667, 0.3519], ["H", 0.8333, 0.0, 0.3519], ["H", 0.6667, 0.1667, 0.3519], ["H", 0.8333, 0.5, 0.3519], ["H", 0.0, 0.8333, 0.3519], ["H", 0.0, 0.3333, 0.3519], ["Si", 0.0043, 0.5018, 1.0], ["Si", 0.1669, 0.8339, 0.0008], ["Si", 0.9972, 0.9952, 0.0012], ["Si", 0.1773, 0.3371, 1.0], ["Si", 0.338, 0.6718, 0.9999], ["Si", 0.3325, 0.1617, 0.9998], ["Si", 0.508, 0.5109, 0.9998], ["Si", 0.6683, 0.8399, 0.0014], ["Si", 0.5059, 0.0017, 0.0005], ["Si", 0.6723, 0.3356, 0.0009], ["Si", 0.838, 0.6694, 0.0021], ["Si", 0.8417, 0.1698, 0.9982], ["C", 0.169, 0.669, 0.0141], ["C", 0.3362, 0.9998, 0.014], ["C", 0.168, 0.1646, 0.0138], ["C", 0.34, 0.5049, 0.0139], ["C", 0.5023, 0.8361, 0.0153], ["C", 0.5004, 0.3352, 0.0121], ["C", 0.6717, 0.6716, 0.015], ["C", 0.8361, 0.0038, 0.0146], ["C", 0.6734, 0.1694, 0.0138], ["C", 0.8371, 0.5022, 0.0146], ["C", 0.003, 0.8337, 0.0155], ["C", 0.0071, 0.3357, 0.0134], ["Si", 0.1669, 0.6671, 0.0565], ["Si", 0.3335, 0.9995, 0.0567], ["Si", 0.1667, 0.166, 0.0565], ["Si", 0.3347, 0.501, 0.0565], ["Si", 0.5002, 0.8337, 0.057], ["Si", 0.4993, 0.3336, 0.0561], ["Si", 0.667, 0.6674, 0.0571], ["Si", 0.8336, 0.0012, 0.0568], ["Si", 0.6686, 0.1669, 0.0564], ["Si", 0.8343, 0.5004, 0.0569], ["Si", 0.0005, 0.8332, 0.0574], ["Si", 0.001, 0.3334, 0.0561], ["C", 0.1667, 0.5, 0.0707], ["C", 0.3333, 0.8333, 0.0707], ["C", 0.1667, 1.0, 0.0707], ["C", 0.3333, 0.3333, 0.0707], ["C", 0.5, 0.6667, 0.0707], ["C", 0.5, 0.1667, 0.0707], ["C", 0.6667, 0.5, 0.0707], ["C", 0.8333, 0.8333, 0.0707], ["C", 0.6667, 1.0, 0.0707], ["C", 0.8333, 0.3333, 0.0707], ["C", 0.0, 0.6667, 0.0707], ["C", 0.0, 0.1667, 0.0707], ["Si", 0.1667, 0.5, 0.1133], ["Si", 0.3333, 0.8333, 0.1133], ["Si", 0.1667, 1.0, 0.1133], ["Si", 0.3333, 0.3333, 0.1133], ["Si", 0.5, 0.6667, 0.1133], ["Si", 0.5, 0.1667, 0.1133], ["Si", 0.6667, 0.5, 0.1133], ["Si", 0.8333, 0.8333, 0.1133], ["Si", 0.6667, 1.0, 0.1133], ["Si", 0.8333, 0.3333, 0.1133], ["Si", 0.0, 0.6667, 0.1133], ["Si", 0.0, 0.1667, 0.1133], ["C", 0.1667, 0.6667, 0.1275], ["C", 0.3333, 0.0, 0.1275], ["C", 0.1667, 0.1667, 0.1275], ["C", 0.3333, 0.5, 0.1275], ["C", 0.5, 0.8333, 0.1275], ["C", 0.5, 0.3333, 0.1275], ["C", 0.6667, 0.6667, 0.1275], ["C", 0.8333, 0.0, 0.1275], ["C", 0.6667, 0.1667, 0.1275], ["C", 0.8333, 0.5, 0.1275], ["C", 0.0, 0.8333, 0.1275], ["C", 0.0, 0.3333, 0.1275], ["Si", 0.1667, 0.6667, 0.17], ["Si", 0.3333, 0.0, 0.17], ["Si", 0.1667, 0.1667, 0.17], ["Si", 0.3333, 0.5, 0.17], ["Si", 0.5, 0.8333, 0.17], ["Si", 0.5, 0.3333, 0.17], ["Si", 0.6667, 0.6667, 0.17], ["Si", 0.8333, 0.0, 0.17], ["Si", 0.6667, 0.1667, 0.17], ["Si", 0.8333, 0.5, 0.17], ["Si", 0.0, 0.8333, 0.17], ["Si", 0.0, 0.3333, 0.17], ["C", 1.0, 0.5, 0.1841], ["C", 0.1667, 0.8333, 0.1841], ["C", 0.0, 0.0, 0.1841], ["C", 0.1667, 0.3333, 0.1841], ["C", 0.3333, 0.6667, 0.1841], ["C", 0.3333, 0.1667, 0.1841], ["C", 0.5, 0.5, 0.1841], ["C", 0.6667, 0.8333, 0.1841], ["C", 0.5, 1.0, 0.1841], ["C", 0.6667, 0.3333, 0.1841], ["C", 0.8333, 0.6667, 0.1841], ["C", 0.8333, 0.1667, 0.1841], ["Si", 1.0, 0.5, 0.2267], ["Si", 0.1667, 0.8333, 0.2267], ["Si", 0.0, 0.0, 0.2267], ["Si", 0.1667, 0.3333, 0.2267], ["Si", 0.3333, 0.6667, 0.2267], ["Si", 0.3333, 0.1667, 0.2267], ["Si", 0.5, 0.5, 0.2267], ["Si", 0.6667, 0.8333, 0.2267], ["Si", 0.5, 1.0, 0.2267], ["Si", 0.6667, 0.3333, 0.2267], ["Si", 0.8333, 0.6667, 0.2267], ["Si", 0.8333, 0.1667, 0.2267], ["C", 0.1667, 0.6667, 0.2409], ["C", 0.3333, 0.0, 0.2409], ["C", 0.1667, 0.1667, 0.2409], ["C", 0.3333, 0.5, 0.2409], ["C", 0.5, 0.8333, 0.2409], ["C", 0.5, 0.3333, 0.2409], ["C", 0.6667, 0.6667, 0.2409], ["C", 0.8333, 0.0, 0.2409], ["C", 0.6667, 0.1667, 0.2409], ["C", 0.8333, 0.5, 0.2409], ["C", 0.0, 0.8333, 0.2409], ["C", 0.0, 0.3333, 0.2409], ["H", 0.1667, 0.6667, 0.265], ["H", 0.3333, 0.0, 0.265], ["H", 0.1667, 0.1667, 0.265], ["H", 0.3333, 0.5, 0.265], ["H", 0.5, 0.8333, 0.265], ["H", 0.5, 0.3333, 0.265], ["H", 0.6667, 0.6667, 0.265], ["H", 0.8333, 0.0, 0.265], ["H", 0.6667, 0.1667, 0.265], ["H", 0.8333, 0.5, 0.265], ["H", 0.0, 0.8333, 0.265], ["H", 0.0, 0.3333, 0.265], ["O", 0.1619, 0.1101, 0.7038], ["O", 0.8028, 0.7812, 0.916], ["Al", 0.3143, 0.5755, 0.8594], ["Al", 0.5973, 0.0167, 0.7314], ["O", 0.9754, 0.6669, 0.8278], ["Al", 0.0195, 0.3287, 0.8709], ["O", 0.2032, 0.3339, 0.9637], ["Sm", 0.4244, 0.0971, 0.798], ["O", 0.5765, 0.3094, 0.7817], ["O", 0.733, 0.1479, 0.7558], ["O", 0.2251, 0.9055, 0.7049], ["Sm", 0.5164, 0.4449, 0.7545], ["O", 0.3902, 0.5444, 0.7838], ["O", 0.9728, 0.0631, 0.7491], ["O", 0.6724, 0.8713, 0.7785], ["O", 0.0018, 0.5024, 0.9635], ["O", 0.1626, 0.3422, 0.6533], ["O", 0.6642, 0.3338, 0.6543], ["O", 0.5096, 0.0042, 0.9645], ["Al", 0.6012, 0.2788, 0.8803], ["O", 0.8814, 0.7923, 0.7056], ["O", 0.0049, 0.6947, 0.913], ["O", 0.3154, 0.2106, 0.8289], ["O", 0.384, 0.7223, 0.8325], ["O", 0.1118, 0.9887, 0.9175], ["Al", 0.3119, 0.8119, 0.6782], ["O", 0.5933, 0.1782, 0.9138], ["Al", 0.1573, 0.1324, 0.7433], ["Al", 0.9765, 0.8185, 0.9372], ["Sm", 0.0582, 0.1734, 0.9339], ["O", 0.1272, 0.4932, 0.7678], ["O", 0.8232, 0.283, 0.8119], ["O", 0.8213, 0.6601, 0.6524], ["Al", 0.6255, 0.9944, 0.6756], ["O", 0.7104, 0.6183, 0.7848], ["O", 0.6311, 0.4151, 0.8484], ["O", 0.4291, 0.2737, 0.8881], ["Al", 0.1766, 0.9968, 0.6749], ["Sm", 0.1695, 0.6399, 0.8086], ["O", 0.6677, 0.8392, 0.9649], ["O", 0.5866, 0.6593, 0.7309], ["Sm", 0.9173, 0.3586, 0.7386], ["Sm", 0.5072, 0.3416, 0.9359], ["O", 0.1312, 0.4758, 0.8477], ["Al", 0.0779, 0.8451, 0.8104], ["Al", 0.6939, 0.7095, 0.9489], ["O", 0.6521, 0.8521, 0.6527], ["O", 0.5547, 0.1413, 0.8497], ["Al", 0.2537, 0.9877, 0.9373], ["Sm", 0.8416, 0.6394, 0.8764], ["Al", 0.1273, 0.151, 0.8298], ["Sm", 0.6536, 0.6865, 0.6824], ["Sm", 0.4099, 0.8961, 0.8663], ["Sm", 0.1865, 0.6471, 0.9293], ["Sm", 0.944, 0.0998, 0.6901], ["Sm", 0.7982, 0.9461, 0.8781], ["Al", 0.2157, 0.3943, 0.7784], ["O", 0.8607, 0.1763, 0.9608], ["Sm", 0.8477, 0.0923, 0.7904], ["O", 0.6203, 0.1396, 0.7012], ["Al", 0.5341, 0.0014, 0.9269], ["O", 0.1694, 0.8373, 0.6532], ["O", 0.4716, 0.9705, 0.6528], ["O", 0.2572, 0.0652, 0.7614], ["O", 0.7103, 0.0028, 0.8366], ["O", 0.5405, 0.54, 0.9618], ["O", 0.7108, 0.4414, 0.904], ["O", 0.1527, 0.8389, 0.9628], ["O", 0.3399, 0.6774, 0.964], ["O", 0.8137, 0.4511, 0.7121], ["O", 0.3248, 0.6755, 0.89], ["Al", 0.6533, 0.3142, 0.6929], ["O", 0.7229, 0.9698, 0.7091], ["O", 0.3297, 0.1439, 0.9614], ["O", 0.8376, 0.6857, 0.9647], ["O", 0.5326, 0.362, 0.7091], ["O", 0.7983, 0.1333, 0.6548], ["O", 0.4205, 0.5018, 0.8523], ["O", 0.3169, 0.1439, 0.6533], ["O", 0.3447, 0.9216, 0.9153], ["O", 0.0344, 0.3342, 0.7028], ["O", 0.1771, 0.6466, 0.702], ["O", 0.2521, 0.8891, 0.8256], ["Sm", 0.5857, 0.7097, 0.8147], ["O", 0.0226, 0.9704, 0.8169], ["Al", 0.1625, 0.4936, 0.6778], ["Sm", 0.3719, 0.6669, 0.7355], ["O", 0.4666, 0.8587, 0.7023], ["O", 0.8313, 0.2741, 0.8739], ["O", 0.4195, 0.9328, 0.7559], ["O", 0.0341, 0.17, 0.8632], ["O", 0.2627, 0.3194, 0.748], ["Sm", 0.3386, 0.333, 0.685], ["Al", 0.4363, 0.3508, 0.8528], ["Al", 0.2447, 0.9078, 0.745], ["O", 0.31, 0.6689, 0.653], ["O", 0.1022, 0.2547, 0.8022], ["O", 0.0595, 0.3733, 0.9092], ["O", 0.6788, 0.3424, 0.9645], ["O", 0.6072, 0.9395, 0.8994], ["O", 0.9852, 0.9749, 0.9647], ["Al", 0.7312, 0.1744, 0.8425], ["O", 0.1055, 0.7857, 0.7725], ["Sm", 0.8092, 0.8094, 0.7507], ["O", 0.0157, 0.503, 0.6542], ["Sm", 0.7654, 0.4638, 0.8075], ["Sm", 0.9717, 0.6556, 0.6876], ["Sm", 0.8384, 0.3466, 0.9295], ["O", 0.7406, 0.7534, 0.8537], ["O", 0.4998, 0.4994, 0.6522], ["O", 0.3288, 0.5235, 0.6984], ["O", 0.0211, 0.993, 0.6538]]}, "definitions": "The barrier for holes is the channel's valence edge less the insulator's, and that for electrons is the insulator's conduction edge less the channel's. By our own rule, the glass's valence edge passes over one filled level for every 20 anions, which in oxides usually puts it 0.2 to 0.7 eV under the highest, and with nitrogen can put it further. Its conduction edge passes over up to as many empty levels that are spread over fewer than ten atoms.", "run_times": ["r²SCAN and HSE06 on the channel's crystal in our DFT code (8 atoms): 8 s on 16 vCPUs (Intel Xeon).", "melt, quench and vibrations of the glass with PET-MAD, 6 runs (105 atoms): 2,243 to 2,611 s each on 4 vCPUs (AMD EPYC).", "r²SCAN relaxation of the glass in our DFT code, 6 runs (105 atoms): 200 to 678 s each on 16 vCPUs (AMD EPYC, Intel Xeon).", "levels of the glass in our DFT code, once with HSE06 and twice with dielectric-dependent PBE0, 6 runs (105 atoms): 163 to 250 s each on 16 vCPUs (AMD EPYC).", "melt and quench of the insulator on the channel with PET-MAD, 10 runs (280 atoms): 1,163 to 2,334 s each on 16 vCPUs (AMD EPYC).", "r²SCAN relaxation of the stack in our DFT code, 10 runs (376 atoms): 213 to 348 s each on 16 vCPUs (AMD EPYC)."]}